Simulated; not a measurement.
{"material": "amorphous Si₉₄B₆ oxide", "nominal_atomic_percent": {"B": 2.02, "O": 66.33, "Si": 31.65}, "how_its_cells_were_made": "The learned potential PET-MAD-S 1.6 cooled 6 melts of about 101 atoms (starting temperature 4500 K) at 120 K/ps, with its pressure corrected to DFT's, to 45% of their starting temperature, and then to 300 K in a few ps. VASP, in r²SCAN+rVV10 without spin, then relaxed each glass's atoms and volume at 0 K. Springs kept the hot anions from pairing. So fast a quench leaves more disorder than a real glass has, and the composition may really crystallise or unmix.", "cell": "Number 2 of 6. One cell's values scatter about the glass's.", "atoms_in_the_cell": {"B": 2, "O": 67, "Si": 32}, "structure": {"method": "A learned potential's quench, last relaxed in r²SCAN+rVV10 by our DFT code.", "cubic_cell_side_angstrom": 11.371, "positions_angstrom": {"B": [[10.68, 5.57, 8.91], [0.99, 5.74, 4.6]], "O": [[0.46, 8.86, 9.54], [4.94, 8.13, 5.38], [3.23, 9.24, 3.75], [5.05, 0.89, 8.78], [7.35, 8.14, 4.68], [2.28, 6.12, 0.95], [1.65, 4.65, 5.08], [10.01, 4.74, 9.75], [7.18, 10.77, 8.76], [0.33, 6.32, 9.39], [7.59, 3.16, 5.4], [3.64, 5.82, 3.12], [7.15, 1.55, 10.25], [5.35, 4.15, 11.34], [2.48, 2.87, 6.53], [9.41, 9.4, 8.61], [6.97, 8.23, 8.87], [10.24, 5.63, 7.61], [5.85, 10.04, 3.49], [9.63, 5.18, 1.0], [6.47, 5.86, 9.68], [5.47, 1.39, 3.68], [10.39, 10.79, 10.61], [9.98, 8.85, 4.02], [5.99, 5.9, 4.39], [3.05, 1.54, 4.45], [8.75, 6.95, 2.76], [2.96, 10.44, 8.48], [0.23, 6.44, 5.47], [2.08, 3.83, 2.16], [1.05, 6.05, 3.28], [2.34, 1.31, 8.89], [2.49, 5.01, 7.93], [4.76, 6.76, 0.17], [0.92, 9.43, 2.58], [2.57, 7.53, 10.24], [9.13, 6.78, 5.48], [4.76, 10.8, 5.44], [8.14, 9.51, 10.9], [5.3, 2.05, 6.13], [9.87, 9.68, 1.58], [2.93, 11.13, 1.95], [0.3, 3.75, 0.2], [1.98, 1.75, 0.52], [7.03, 2.51, 1.27], [7.24, 0.48, 5.31], [8.27, 4.46, 3.14], [1.77, 0.35, 6.4], [0.07, 2.11, 2.23], [2.07, 7.56, 7.75], [4.45, 1.94, 1.22], [5.49, 4.07, 2.54], [0.19, 11.06, 8.28], [3.75, 0.08, 10.88], [4.55, 6.98, 8.39], [3.65, 5.83, 6.11], [8.55, 0.44, 0.83], [3.1, 8.61, 1.21], [9.43, 2.2, 3.86], [4.27, 3.81, 4.68], [0.47, 1.96, 4.84], [9.93, 4.36, 5.27], [7.11, 5.81, 0.98], [7.33, 1.76, 7.67], [10.73, 11.3, 3.54], [6.59, 6.61, 6.89], [9.25, 2.79, 11.26]], "Si": [[6.24, 7.16, 5.39], [4.63, 9.46, 4.51], [10.78, 10.03, 9.24], [1.34, 7.57, 9.21], [6.66, 0.9, 8.87], [4.87, 4.97, 3.71], [5.96, 0.01, 4.43], [10.74, 9.81, 2.94], [8.01, 1.82, 0.21], [2.64, 4.48, 6.36], [10.14, 4.13, 11.24], [3.3, 0.88, 0.84], [6.92, 1.89, 6.13], [3.63, 0.35, 9.3], [10.88, 1.53, 3.62], [8.4, 5.58, 1.97], [2.51, 9.61, 2.35], [4.5, 2.2, 4.71], [7.92, 9.45, 9.28], [9.23, 10.44, 0.32], [3.25, 6.45, 7.59], [1.89, 1.71, 5.55], [1.72, 0.08, 7.98], [2.25, 5.42, 2.38], [5.54, 3.13, 1.24], [5.93, 5.67, 11.22], [1.11, 2.87, 1.27], [8.8, 3.58, 4.4], [3.22, 7.27, 0.31], [10.23, 5.77, 6.02], [8.84, 7.71, 4.19], [6.17, 6.9, 8.45]]}}, "density": {"method": "The volume that VASP's r²SCAN+rVV10 gave after the learned potential's quench.", "known_error": "It was 4% from the measured density (root mean square) in 45 oxide glasses and dense films.", "g_per_cm3": 2.25}, "thermal_conductivity": {"method": "Calculated by the harmonic theory of Allen and Feldman, in r²SCAN+rVV10 without spin, by our plane-wave PAW DFT code. That relaxed the cell's atoms again at its volume, to 0.003 eV/Å, and found its force constants by perturbation theory, at 500 eV and Γ. They were interpolated to 4×4×4 wavevectors, with the long-ranged forces of the Born charges. A mode's diffusivity sums its couplings to the others by the heat flux, and we gave that sum's delta function a Gaussian's standard deviation of 1.5 meV, which is four spacings of the lower half of the modes. The modes have Bose–Einstein statistics, and the structure is frozen at every temperature. Anharmonicity, the long free paths of sound waves, any electrons' heat and a film's interfaces are left out.", "known_error": "It usually reads low, and it failed its check on films. For about 55 bulk oxide glasses at room temperature, it gave a median 0.8 of the measured value, and 0.65 to 1.1 for eight in ten. About a quarter of those were measured as diffusivities, which we multiplied by our own heat capacities. For 19 oxide and nitride films the median was 0.8 too, but that range was 0.5 to 1.6, and it predicted the changes between one laboratory's films no better than assuming none. In–Zn and In–Ga–Zn oxides read 0.45 to 0.75, and no oxide of Hf or Zr could be checked. Other temperatures are nearly unchecked, and the cold values can be much lower still, as Si₃N₄'s was at 100 K.", "at_300_k_w_per_m_k": 1.04, "along_x_y_and_z_at_300_k_w_per_m_k": [1.16, 0.967, 0.99], "by_temperature_w_per_m_k": {"100 K": 0.521, "150 K": 0.722, "200 K": 0.862, "250 K": 0.963, "300 K": 1.04, "400 K": 1.14, "500 K": 1.2, "600 K": 1.24}}, "dielectric_response": {"method": "Perturbation theory in r²SCAN+rVV10 by our DFT code, on a shifted 2×2×2 mesh, with the ions' part from the harmonic modes at Γ. One soft mode can dominate that part in a cell.", "known_error": "These weren't themselves checked against measurements. In 356 oxide cells both constants were a median 2% above those of a method in VASP, whose static constant erred by about 25% against measured oxides. That one was 1.6 to 1.8 times too high for five of nine films with much La or Zr, and only 0.4 to 0.6 of the four highest measured constants, those of Nb₂O₅, SrTa₂O₆, LaLuO₃ and a bismuth borate.", "electronic_dielectric_constant": 2.18, "static_dielectric_constant": 3.95, "mean_born_charges_e": {"B": 2.24, "O": -1.6, "Si": 3.21}}, "run_times": ["r²SCAN+rVV10 relaxation, perturbation theory with a field and Allen–Feldman sums in our DFT code (101 atoms): 443 s on 16 vCPUs (AMD EPYC)."]}